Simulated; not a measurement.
{"formula": "Fe2Co3Ge", "space_group": "P-3m1", "property": "lattice thermal conductivity", "of": {"temperature_K": 600}, "method": {"name": "the phonons' Boltzmann equation with three-phonon, four-phonon and isotope scattering but none by electrons or spins, and wave-like tunnelling between branches, on forces from r²SCAN", "program": "The DFT code, phono3py 4.13 and FourPhonon 1.3, with our own scripts for the force constants", "known_error": "In our test on six metals, against the lattice's part in published calculations that have the electrons' scattering, three came within 15% and three were about 2 to 4 times too high, and four carbides and nitrides that we checked for their high values were 4 to 9 times too high."}, "notes": ["The crystal is taken as perfectly ordered, and any mixing of its elements on one kind of site, as in a solid solution, would usually lower the conductivity, and greatly if their masses differ widely.", "The conductivity is a mean over directions, for the perfect lattice as it is at 0 K, whether or not that survives to this temperature.", "The force constants were fitted to the forces in 124 randomly displaced supercells, without the long-range forces of Born charges, which need a gap.", "The forces are those of its ferromagnetic order at 0 K. Heat that the spins carry is left out, and so is their scattering of phonons.", "In r²SCAN the crystal has no gap, or one of under 0.1 eV. Heat that electrons carry, which is most of a good metal's, is left out, and so is their scattering of phonons. In our test, InAs, InSb and black phosphorus, whose calculated gaps are under 0.1 eV, came within 13% of their measured conductivities. Cu, TiC and θ-TaN came within 15% of the lattice's part in published calculations that have that scattering, but W was 4 times as high. Al was about 2 to 3.5 times as high as published even without it.", "The strongest bonds set the cubic forces' share, which says little of a loosely held atom.", "The carriers' medians are weighted by the heat that each mode carries, and that of the free path needn't be the product of the other two. These medians follow whichever modes still carry the heat, so more scattering can raise them.", "Branches are counted from the lowest at each wavevector.", "The phonons' mesh has 1,859 wavevectors, and a listed mode's share of the heat is that of all its equivalent wavevectors together. The modes nearest Γ also stand for the longer waves that the mesh misses, so their shares, and those of the lowest frequencies, depend on the mesh. The four-phonon rates are sampled at random, so the lifetime and share of a mode that is scattered mostly that way can be far off.", "Tunnelling between branches is in the conductivity, and is left out of the shares of the heat and of the medians. Tunnelling isn't calculated again for any figure in grains, with one isotope or without four-phonon scattering.", "The grains' walls are taken to scatter every phonon.", "The heat capacity and the diffusivity too are the vibrations' alone.", "The supercells' electrons are smeared by 0.2 eV, which weakens any anomaly that comes from the Fermi surface.", "Wavevectors q are in the reciprocal axes of the conventional cell.", "The remaining notes are on the crystal's structure and ground state.", "r²SCAN puts the magnetic metals Cr, Fe and Co too low in energy beside many of their compounds, so one that has been made can seem unstable, most of all where that element is among its competing phases.", "r²SCAN can give a metal moments that are too large, or that the real one lacks, and can choose the wrong order."], "structure": {"cell": {"a": 4.024, "c": 4.963}, "sites": [["Fe", "2d", "1/3", "2/3", 0.1686], ["Co", "1a", 0, 0, 0], ["Co", "2d", "1/3", "2/3", 0.6731], ["Ge", "1b", 0, 0, 0.5]], "relaxed_in": "r²SCAN", "starting_structure": "a calculated one from the Alexandria database"}, "values": {"conductivity_W_per_m_K": 14, "conductivity_by_axis_W_per_m_K": {"a": 14, "b": 14, "c": 14}, "isotopically_pure_conductivity_W_per_m_K": 14, "conductivity_in_100_nm_grains_W_per_m_K": 12, "lattice_thermal_diffusivity_mm2_per_s": 4.0, "isochoric_heat_capacity_MJ_per_m3_K": 3.49, "heat_carriers": {"median_free_path_nm": 11, "median_speed_km_per_s": 2.7, "median_lifetime_ps": 4.6, "percent_of_heat_capacity_that_carries_half_the_heat": 8.2}, "frequency_below_which_heat_is_carried_cm-1": {"50%": 157, "90%": 235}, "percent_of_heat_by_frequency_cm-1": {"0 to 50": 9, "50 to 100": 15, "100 to 150": 22, "150 to 200": 25, "200 to 250": 24, "250 to 300": 5}, "percent_of_heat_by_branch": {"1": 17, "2": 14, "3": 18, "4": 7, "5": 7, "6": 3, "7 to 18": 34}, "modes_that_carry_the_most_heat": [{"branch": 3, "at": "q = (1/13, 0, 1/11)", "equivalent_wavevectors": 6, "frequency_cm-1": 56, "speed_km_per_s": 5.7, "lifetime_ps": 26, "percent_of_heat": 1.9}, {"branch": 3, "at": "q = (1/13, 0, 0)", "equivalent_wavevectors": 6, "frequency_cm-1": 48, "speed_km_per_s": 6.5, "lifetime_ps": 16, "percent_of_heat": 1.8}, {"branch": 2, "at": "q = (1/13, 0, 0)", "equivalent_wavevectors": 6, "frequency_cm-1": 27, "speed_km_per_s": 3.8, "lifetime_ps": 24, "percent_of_heat": 0.9}, {"branch": 1, "at": "q = (1/13, 0, 0)", "equivalent_wavevectors": 6, "frequency_cm-1": 24, "speed_km_per_s": 3.3, "lifetime_ps": 32, "percent_of_heat": 0.9}, {"branch": 1, "at": "q = (0, 1/13, 1/11)", "equivalent_wavevectors": 6, "frequency_cm-1": 29, "speed_km_per_s": 3.0, "lifetime_ps": 40, "percent_of_heat": 0.8}, {"branch": 3, "at": "q = (0, 1/13, 1/11)", "equivalent_wavevectors": 6, "frequency_cm-1": 62, "speed_km_per_s": 6.4, "lifetime_ps": 8.4, "percent_of_heat": 0.7}, {"branch": 3, "at": "q = (0, 0, 1/11)", "equivalent_wavevectors": 2, "frequency_cm-1": 40, "speed_km_per_s": 6.5, "lifetime_ps": 22, "percent_of_heat": 0.7}, {"branch": 3, "at": "q = (1/13, 1/13, 1/11)", "equivalent_wavevectors": 12, "frequency_cm-1": 88, "speed_km_per_s": 6.0, "lifetime_ps": 4.8, "percent_of_heat": 0.6}], "heat_capacity_weighted_anharmonic_linewidth_percent_of_frequency": 0.82, "cubic_forces_at_classical_thermal_displacements_percent_of_harmonic": 19, "four_phonon_percent_of_heat_carrying_phonons_scattering": 25, "tunnelling_percent_of_conductivity": 3}, "ground_state": {"method": "r²SCAN", "program": "dft", "energy_above_hull_meV_per_atom": 5, "magnetic_order": "ferromagnetic"}, "notes_on_the_results": {"notes": ["The conductivity would be 56% higher without four-phonon scattering, and 6% lower in the relaxation-time approximation. The rise without four-phonon scattering is more than those collisions' share suggests, partly since it rests on modes with little other scattering, which are sampled coarsely.", "Our own correction for the longest sound waves, which phono3py's mesh samples poorly, gives 4% of the conductivity.", "A separate calculation of its harmonic spectrum, by frozen waves, found no imaginary mode at its own wavevectors."]}, "run_times": {"this_property": ["Drawing of randomly displaced supercells: 1 s on 4 vCPUs (Intel Xeon).", "r²SCAN single point, 128 runs (spin-polarised): from 36 s (18 atoms, 72 k-points) to 6.5 min (30 atoms, 144 k-points) on 16 vCPUs, summing to 3.4 h.", "phono3py and FourPhonon, phonon Boltzmann transport with three-phonon scattering and randomly sampled four-phonon processes, after a fit of force constants to given forces (6 atoms, 1,859 three-phonon q-points): 4.6 min on 16 vCPUs (AMD EPYC).", "Together these used 56 vCPU-hours."]}}